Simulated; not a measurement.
{"formula": "Na3BP2O8", "space_group": "C2/c", "property": "orbital make-up of the electronic states", "method": {"name": "r²SCAN, with Löwdin's projections of the states", "program": "our DFT code", "known_error": "In our tests on 61 crystals, our DFT code and VASP agreed within 0.05 eV on a centre and 1 point on a share nine times in ten, but another choice of orbitals often changes a share by 10 to 60% of itself, and typically moves a centre by 0.1 eV, or by 0.3 for an early metal's d and 0.7 for a metal's p."}, "notes": ["Our DFT code projects the states on free atoms' orbitals, made orthogonal by Löwdin's method, and our own script averages over energy, so counts and shares are approximate.", "A shell's centre is the mean energy of the middle 80% of its filled states, over all its element's atoms, and its marks are the means around their 10% and 90% points. Its count includes its share of the bonds, so a formally empty shell has one too.", "What a shell has below the lowest energy that is counted, as in the 2s bands of N, O and F, is left out, so its count can be short.", "Energies are from the valence-band top, and states are counted down to −12 eV. A shell may have gaps between its marks, so its centre is a mean and needn't be a level. Weight in a distant band can pull a mark far out, and the centre too.", "The shares of the highest filled and the lowest empty state are means over any states that are degenerate with them. Those within 0.3 eV can differ, since a flatter band nearby can outweigh that state.", "The remaining notes are on the crystal's structure and ground state.", "The gap in r²SCAN is typically 20 to 30% too narrow, by our tests."], "caution": "Some of these results are doubtful; see the notes after them.", "values": {"filled_shells": {"B 2p": {"electrons_per_atom": 1.1, "centre_eV": -6.51, "lower_mark_eV": -9.0, "upper_mark_eV": -3.4}, "P 3p": {"electrons_per_atom": 1.1, "centre_eV": -4.94, "lower_mark_eV": -8.2, "upper_mark_eV": -2.1}, "O 2p": {"electrons_per_atom": 5.0, "centre_eV": -2.6, "lower_mark_eV": -6.8, "upper_mark_eV": -0.4}}, "shares_within_0.3_eV_of_the_valence_band_top_percent": {"O 2p": 98, "the rest": 2}, "shares_within_0.3_eV_of_the_conduction_band_bottom_percent": {"O 2p": 3, "P 3p": 1, "the rest": 96}, "shares_of_the_highest_filled_state_percent": {"O 2p": 99, "the rest": 1}, "shares_of_the_lowest_empty_state_percent": {"O 2p": 2, "P 3p": 1, "the rest": 98}}, "structure": {"cell": {"a": 12.571, "b": 10.264, "c": 10.155, "beta": 92.29}, "sites": [["Na", "4e", 0, 0.0403, 0.25], ["Na", "4e", 0, 0.6491, 0.25], ["Na", "8f", 0.0877, 0.3854, 0.3808], ["Na", "8f", 0.2467, 0.391, 0.7317], ["B", "8f", 0.1343, 0.1104, 0.9988], ["P", "8f", 0.0857, 0.142, 0.5421], ["P", "8f", 0.16, 0.3708, 0.0614], ["O", "8f", 0.035, 0.1235, 0.9196], ["O", "8f", 0.0954, 0.1606, 0.3957], ["O", "8f", 0.0969, 0.4411, 0.1627], ["O", "8f", 0.1297, 0.401, 0.9198], ["O", "8f", 0.1316, 0.2502, 0.6249], ["O", "8f", 0.1349, 0.0059, 0.5881], ["O", "8f", 0.1514, 0.2196, 0.0901], ["O", "8f", 0.2193, 0.0953, 0.9056]], "relaxed_in": "r²SCAN", "starting_structure": "a measured one from the Crystallography Open Database"}, "ground_state": {"method": "r²SCAN", "program": "our DFT code", "energy_above_hull_meV_per_atom": 0, "magnetic_order": "none"}, "notes_on_the_results": {"notes": ["The rest of the states lies in shells that aren't named, such as most elements' outer s, or in no orbital, as between the atoms. At the conduction-band bottom it is so large that the named shells are a poor description. Most metals' empty p shells aren't projected on, so their neighbours' counts and shares take in part of that weight."]}, "run_times": {"this_property": ["Our DFT code, r²SCAN single point with density of states (56 atoms, 48 k-points, 294-point k-mesh for the density of states): 2.1 min on 16 vCPUs (AMD EPYC)."]}}